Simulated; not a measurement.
{"title": "Si₂H₆(g) → Si₂H₅* + H*, at the two atoms of one dimer (bare Ge and bare Ge) on Si(001)-2×1", "sort": "dissociative adsorption", "process": "epitaxy on Si from the vapour, or its doping, pretreatment or contamination", "equation": "Si₂H₆(g) → Si₂H₅* + H*", "surface": "Si(001)-2×1: rows of dimers, eight to a cell. It is clean. The site is the two atoms of one dimer (Ge and Ge), which are bare. In the equation, * marks a group on the surface.", "molecules": ["disilane"], "series": [{"series": "dissociative adsorption, as the site's atoms change (reaction: Si₂H₆(g) → Si₂H₅* + H*; crystal: Si; face: (001)-2×1; cover of the other sites: none; site: the two atoms of one dimer)", "what_changes": "the site's atoms", "here": "at the two atoms of one dimer (bare Ge and bare Ge)"}, {"series": "dissociative adsorption, as the reaction changes (crystal: Si; face: (001)-2×1; cover of the other sites: none; at the two atoms of one dimer (bare Ge and bare Ge))", "what_changes": "the reaction", "here": "Si₂H₆(g) → Si₂H₅* + H*"}, {"series": "dissociative adsorption, as the crystal changes (reaction: Si₂H₆(g) → Si₂H₅* + H*; face: (001)-2×1; cover of the other sites: none; strain: that of growth on Si; at the two atoms of one dimer (bare Ge and bare Ge))", "what_changes": "the crystal", "here": "Si"}, {"series": "dissociative adsorption, as the cover of the other sites changes (reaction: Si₂H₆(g) → Si₂H₅* + H*; crystal: Si; face: (001)-2×1; at the two atoms of one dimer (bare Ge and bare Ge))", "what_changes": "the cover of the other sites", "here": "none"}, {"series": "dissociative adsorption, as the site changes (reaction: Si₂H₆(g) → Si₂H₅* + H*; crystal: Si; face: (001)-2×1; cover of the other sites: none; site's atoms: Ge and Ge)", "what_changes": "the site", "here": "at the two atoms of one dimer (bare Ge and bare Ge)"}], "method": {"slab": "The slab has 7 atomic layers, and was built at the bulk's r²SCAN+rVV10 lattice constants. Its lowest two layers are held, as is the underside's ending of H. The top's reconstruction and cover were chosen, and weren't tested against others. For this record DFT relaxed all but the 64 held atoms of the slab's 144 (Ge₂Si₁₁₀H₃₂), in a periodic cell of 15.37 by 15.37 Å at 90° (2.36 nm²) that is 27.5 Å high.", "dft": "Plane-wave PAW DFT in our DFT code, with a cutoff of 510 eV (around which the plane waves fade out), the single k-point (0.25, 0.25), Gaussian smearing of 0.02 eV and a dipole correction. Each gas is one molecule in a box, at the same cutoff. Structures were converged on r²SCAN+rVV10's own forces, to 0.03 eV/Å unless a doubt says otherwise, by our optimiser, in which a learned potential only chooses the next point. Each energy is then a single point with a search for lower electronic states, magnetic ones included. The values in HSE06-D3(BJ), rev-vdW-DF2 and RPBE are such single points on r²SCAN+rVV10's structures, and not those methods' own minima or saddles. RPBE has no dispersion term, so can put a state that dispersion binds, as it does a large adsorbed molecule, far too high.", "search": "Paths were searched with the potential PET-MAD (PET-MAD-S 1.6, learned from r²SCAN without spin), with D3(BJ) added. From 2 choices of reacting atoms it relaxed 223 poses with the bonds half made, tried to climb from 39 of them to saddles, and drove the bonds from 20 other starts, and found 11 paths, repeats included. Some of those tries were on this slab with its other bare atoms of group IV capped by H, since the potential can let them catch the fragments. A saddle from there was only a first guess on the bare slab. 5 of the lowest paths were then tried in DFT. The record gives one that runs downhill from the gas if there is one, and otherwise the lowest, preferring those without side reactions. Each saddle has a negative curvature in DFT, and was followed down on both sides. A lower path, or another reaction altogether, may exist. Any barrier between the gas and the path's start wasn't searched for in DFT.", "zero_point_terms": "They are harmonic, from the vibrations of 14 atoms at and around the reacting bonds, with all the others held. Each is for r²SCAN+rVV10's own states, and needn't suit a method whose value is between others.", "warnings": "The optimiser's points go through the program's interface for dynamics, which can warn of a trajectory's energy whenever the search jumps to an unrelated structure. A real change of electronic state at a given structure shows against its single point, and is then listed as a doubt."}, "known_errors": ["This sort of step missed our check against measurements. Against 3 measured activation energies of hydrides' and HCl's sticking on Si(001) and Ge(001), with zero-point terms added and the lowest of our mechanisms for each, r²SCAN+rVV10 was off by 0.33 eV on average (98% of their mean size), and too low in each. On the same structures the error was 0.26 eV (77%) in HSE06-D3(BJ), 0.21 eV (62%) in rev-vdW-DF2, 0.19 eV (57%) in RPBE. An apparent activation energy of sticking is only a rough measure of the saddle's energy from the gas.", "In 94 random steps of this kind, a second search with two to four times the tries found a path more than 0.1 eV lower, or one with no barrier, in 6, where barriers averaged 1.0 eV. Six slower ones hadn't ended, and neither search can find a mechanism that wasn't among its routes.", "On our structures, mostly of non-metals, VASP's single points repeated 133 of r²SCAN+rVV10's barriers to 0.008 eV on average (1% of their mean size), and 159 reaction energies to 0.012 eV (1%). A finer k-mesh moved such values by under 0.01 eV on average (under 1%), and by 0.17 eV at most.", "Energies are electronic ones, extrapolated to no smearing, with no zero-point, thermal or entropy terms and no spin–orbit coupling. They hold for this slab and coverage, and the slab's size wasn't varied for this case."], "reacting_bonds": {"site_and_mechanism": "Si₂H₅ goes to a surface Ge atom and H to the other", "bonds_to_form": ["Si146–Ge12", "H147–Ge11"], "bonds_to_break": ["Si146–H147"]}, "outcome": "One saddle was found on the path.", "values": [{"quantity": "barrier", "definition": "The energy of the saddle less that of the adsorbed complex. The path itself starts 0.10 eV above the latter, and no barrier between those two was calculated.", "eV": {"r²SCAN+rVV10": 0.51, "HSE06-D3(BJ)": 0.62, "rev-vdW-DF2": 0.63, "RPBE": 0.5}, "agreement": "The slab's 3 methods with dispersion span 0.12 eV, or 24% of r²SCAN+rVV10's value.", "zero_point_term_to_add_eV": {"r²SCAN+rVV10": -0.03}}, {"quantity": "saddle's energy from the gas", "definition": "The energy of the saddle less that of the reactants apart. It's negative where the saddle lies below the gas's level.", "eV": {"r²SCAN+rVV10": -0.1, "HSE06-D3(BJ)": -0.19, "rev-vdW-DF2": 0.05, "RPBE": 0.65}, "agreement": "The slab's 3 methods with dispersion disagree on the sign, and span 0.24 eV. RPBE, without dispersion, has the opposite sign to r²SCAN+rVV10.", "zero_point_term_to_add_eV": {"r²SCAN+rVV10": -0.01}}, {"quantity": "reverse barrier", "definition": "The energy of the saddle less that of the path's end.", "eV": {"r²SCAN+rVV10": 1.82, "HSE06-D3(BJ)": 1.89, "rev-vdW-DF2": 1.65, "RPBE": 1.53}, "agreement": "The slab's 3 methods with dispersion span 0.24 eV, or 13% of r²SCAN+rVV10's value.", "zero_point_term_to_add_eV": {"r²SCAN+rVV10": -0.03}}, {"quantity": "largest rise", "definition": "Each method's own largest rise from one state to a later one, between the reactants and the products, among the states that it calculated. In r²SCAN+rVV10 it's from the adsorbed complex to the saddle.", "eV": {"r²SCAN+rVV10": 0.51, "HSE06-D3(BJ)": 0.62, "rev-vdW-DF2": 0.63, "RPBE": 0.65}, "agreement": "The slab's 3 methods with dispersion span 0.12 eV, or 24% of r²SCAN+rVV10's value.", "zero_point_term_to_add_eV": {"r²SCAN+rVV10": -0.03}}, {"quantity": "adsorption energy", "definition": "The energy of the adsorbed complex less that of the reactants apart. It's negative where the gas binds, before it reacts. Only places near the reacting sites were searched.", "eV": {"r²SCAN+rVV10": -0.61, "HSE06-D3(BJ)": -0.8, "rev-vdW-DF2": -0.58, "RPBE": 0.15}, "agreement": "The slab's 3 methods with dispersion agree on the sign, and span 0.22 eV, or 36% of r²SCAN+rVV10's value. RPBE, without dispersion, has the opposite sign to r²SCAN+rVV10.", "zero_point_term_to_add_eV": {"r²SCAN+rVV10": 0.02}}, {"quantity": "reaction energy", "definition": "The energy of the path's end less that of the reactants apart. It's negative where the step releases energy. The product is the minimum in which this path ends, and may not be the lowest.", "eV": {"r²SCAN+rVV10": -1.92, "HSE06-D3(BJ)": -2.08, "rev-vdW-DF2": -1.6, "RPBE": -0.89}, "agreement": "The slab's 3 methods with dispersion agree on the sign, and span 0.48 eV, or 25% of r²SCAN+rVV10's value. RPBE, without dispersion, has the same sign as r²SCAN+rVV10.", "zero_point_term_to_add_eV": {"r²SCAN+rVV10": 0.02}}], "rate_constants": {"about": "log₁₀ of rates in s⁻¹ over one saddle at one site, by harmonic transition-state theory. Each takes its method's energies, and r²SCAN+rVV10's quantum vibrations of the atoms that the zero-point terms cover, with those under 50 cm⁻¹ raised to that. The spread is that of the methods with dispersion. It isn't the whole error, since tunnelling, other paths, anharmonic motion and the other atoms' entropy are left out. None is given where a barrier is too low for the theory, or from a molecule that the method binds by under 3kT. They haven't been checked against measurements, and aren't rates of growth or etching.", "tables": [{"of": "From the gas over the saddle. It's for a free site and an ideal gas at 1 Torr, and holds while adsorbed molecules mostly desorb again. None is given where they would mostly fill the site.", "rates": [{"celsius": 400, "log10_per_second": {"r²SCAN+rVV10": 2.1, "HSE06-D3(BJ)": 2.7, "rev-vdW-DF2": 0.9, "RPBE": -3.5}, "spread_in_decades": 1.8}, {"celsius": 600, "log10_per_second": {"r²SCAN+rVV10": 2.1, "HSE06-D3(BJ)": 2.5, "rev-vdW-DF2": 1.1, "RPBE": -2.3}, "spread_in_decades": 1.4}, {"celsius": 800, "log10_per_second": {"r²SCAN+rVV10": 2.1, "HSE06-D3(BJ)": 2.5, "rev-vdW-DF2": 1.3, "RPBE": -1.5}, "spread_in_decades": 1.2}, {"celsius": 1000, "log10_per_second": {"r²SCAN+rVV10": 2.1, "HSE06-D3(BJ)": 2.4, "rev-vdW-DF2": 1.5, "RPBE": -0.9}, "spread_in_decades": 0.9}]}, {"of": "From the adsorbed complex over the saddle. The molecule can desorb instead, so this doesn't rank gases by how readily they react.", "rates": [{"celsius": 400, "log10_per_second": {"r²SCAN+rVV10": 8.5, "HSE06-D3(BJ)": 7.7, "rev-vdW-DF2": 7.6, "RPBE": null}, "spread_in_decades": 0.9}, {"celsius": 600, "log10_per_second": {"r²SCAN+rVV10": 9.3, "HSE06-D3(BJ)": 8.7, "rev-vdW-DF2": 8.6, "RPBE": null}, "spread_in_decades": 0.7}, {"celsius": 800, "log10_per_second": {"r²SCAN+rVV10": 9.8, "HSE06-D3(BJ)": 9.3, "rev-vdW-DF2": 9.3, "RPBE": null}, "spread_in_decades": 0.5}, {"celsius": 1000, "log10_per_second": {"r²SCAN+rVV10": 10.2, "HSE06-D3(BJ)": 9.8, "rev-vdW-DF2": 9.7, "RPBE": null}, "spread_in_decades": 0.5}]}, {"of": "Backwards from the path's end over the saddle.", "rates": [{"celsius": 400, "log10_per_second": {"r²SCAN+rVV10": -0.2, "HSE06-D3(BJ)": -0.8, "rev-vdW-DF2": 1.1, "RPBE": 1.9}, "spread_in_decades": 1.9}, {"celsius": 600, "log10_per_second": {"r²SCAN+rVV10": 2.9, "HSE06-D3(BJ)": 2.5, "rev-vdW-DF2": 3.9, "RPBE": 4.5}, "spread_in_decades": 1.4}, {"celsius": 800, "log10_per_second": {"r²SCAN+rVV10": 4.9, "HSE06-D3(BJ)": 4.5, "rev-vdW-DF2": 5.6, "RPBE": 6.2}, "spread_in_decades": 1.1}, {"celsius": 1000, "log10_per_second": {"r²SCAN+rVV10": 6.2, "HSE06-D3(BJ)": 5.9, "rev-vdW-DF2": 6.9, "RPBE": 7.3}, "spread_in_decades": 1.0}]}]}, "notes": ["HSE06-D3(BJ)'s values are less sure, since the program warned of the surface before the step, the saddle, the path's end and the adsorbed complex (dispersion reference change)."], "states": {"about": "All of these are r²SCAN+rVV10's, unless a key names another method. An atom's number is its place in the cell, and a bonded neighbour is any atom within about 1.3 times the sum of the covalent radii, which at a saddle can be a mere contact. Energies count from the surface before the step, with any arriving gas far away. An imaginary wavenumber is from DFT's curvature along a direction that the optimiser's model gave, so its size is a lower limit. Stiff vibrations are the harmonic ones above 1300 cm⁻¹, of the atoms around the reacting bonds alone. Bader's charges are left out where their basins were doubtful, and on a slab with covalent bonds between like atoms, where their signs can mislead. Löwdin's are on another scale, and are too positive by the electrons that their orbitals miss, as their mean shows. A slab's gap and edges are those of the whole thin slab at its k-points, surface states and underside included, so they aren't the material's own. Those points omit Γ, so they can overstate even the slab's gap, and serve only to compare states. Where a molecule has no bound empty level, its LUMO is a state of its box. The dipole is the whole cell's, and is positive where its positive end is on top.", "in_order": [{"state": "the surface before the step", "is": "a minimum", "bonded_neighbours_Å": {"Ge11": "Si23 2.38, Si27 2.38, Ge12 2.52", "Ge12": "Si28 2.47, Si24 2.47, Ge11 2.52"}, "loewdin_charges_e": {"Ge11": 0.19, "Ge12": -0.13, "mean of all atoms": 0.04}, "gap_eV": {"r²SCAN+rVV10": 0.61, "HSE06-D3(BJ)": 0.98}, "band_edges_from_the_vacuum_eV": {"r²SCAN+rVV10": {"highest_filled": -5.32, "lowest_empty": -4.72}, "HSE06-D3(BJ)": {"highest_filled": -5.48, "lowest_empty": -4.5}}, "dipole_e_Å": -0.29}, {"state": "the arriving gas", "is": "a molecule of Si₂H₆", "lengths_Å": {"Si146–H147": 1.48}, "stiff_vibrations_per_cm": [2209, 2214, 2215, 2216, 2224, 2225], "bonded_neighbours_Å": {"Si146": "H149 1.48, H148 1.48, H147 1.48, Si145 2.34", "H147": "Si146 1.48"}, "loewdin_charges_e": {"Si146": 0.4, "H147": -0.07, "mean of all atoms": 0.05}, "homo_lumo_gap_eV": {"r²SCAN+rVV10": 7.19, "HSE06-D3(BJ)": 7.45}}, {"state": "the adsorbed complex", "is": "a minimum off the path, the lowest that was found with the gas whole, which may lie at another site", "energy_eV": -0.61, "lengths_Å": {"Si146–H147": 1.48, "H148–Ge11": 1.9, "Si146–Ge11": 3.22}, "stiff_vibrations_per_cm": [1856, 2207, 2216, 2222, 2229, 2245], "bonded_neighbours_Å": {"Ge11": "H148 1.90, Si23 2.40, Si27 2.40, Ge12 2.55", "Si146": "H147 1.48, H149 1.48, H148 1.55, Si145 2.34", "H147": "Si146 1.48", "H148": "Si146 1.55, Ge11 1.90"}, "loewdin_charges_e": {"Ge11": 0.16, "Si146": 0.48, "H147": -0.06, "H148": -0.08, "mean of all atoms": 0.04}, "gap_eV": {"r²SCAN+rVV10": 0.63, "HSE06-D3(BJ)": 1.0}, "dipole_e_Å": 0.03, "other_bonds_since_the_reactants": "Ge11–H148 formed"}, {"state": "the path's start", "is": "a minimum", "energy_eV": -0.51, "lengths_Å": {"Si146–Ge12": 3.81, "H147–Ge11": 1.91, "Si146–H147": 1.55}}, {"state": "the saddle", "is": "a saddle", "energy_eV": -0.1, "lengths_Å": {"Si146–Ge12": 2.78, "H147–Ge11": 1.65, "Si146–H147": 1.79}, "angles_deg": {"H147–Si146–Ge12": 80, "Si146–H147–Ge11": 121}, "imaginary_wavenumber_per_cm": 206, "stiff_vibrations_per_cm": [1623, 2121, 2153, 2190, 2215, 2222], "bonded_neighbours_Å": {"Ge11": "H147 1.65, Si27 2.39, Si23 2.40, Ge12 2.51", "Ge12": "Si28 2.42, Si24 2.43, Si146 2.78, Ge11 2.51", "Si146": "H148 1.48, H149 1.50, H147 1.79, Si145 2.34, Ge12 2.78", "H147": "Ge11 1.65, Si146 1.79"}, "loewdin_charges_e": {"Ge11": 0.1, "Ge12": -0.19, "Si146": 0.45, "H147": -0.04, "mean of all atoms": 0.04}, "gap_eV": {"r²SCAN+rVV10": 0.64, "HSE06-D3(BJ)": 1.02}, "dipole_e_Å": -0.1}, {"state": "the path's end", "is": "a minimum", "energy_eV": -1.92, "lengths_Å": {"Si146–Ge12": 2.38, "H147–Ge11": 1.54, "Si146–H147": 4.18}, "stiff_vibrations_per_cm": [1819, 2063, 2179, 2200, 2210, 2227], "bonded_neighbours_Å": {"Ge11": "H147 1.54, Si23 2.40, Si27 2.40, Ge12 2.51", "Ge12": "Si146 2.38, Si24 2.40, Si28 2.40, Ge11 2.51", "Si146": "H148 1.49, H149 1.49, Si145 2.35, Ge12 2.38", "H147": "Ge11 1.54"}, "loewdin_charges_e": {"Ge11": 0.07, "Ge12": -0.05, "Si146": 0.29, "H147": -0.01, "mean of all atoms": 0.04}, "gap_eV": {"r²SCAN+rVV10": 0.7, "HSE06-D3(BJ)": 1.08}, "dipole_e_Å": -0.01}]}, "structures": {"about": "Positions in Å of the reacting groups and the atoms that hold them, with the vacuum along +z. The slab is periodic in its plane, so two bonded atoms may be printed a cell apart. The minima and saddles are r²SCAN+rVV10's.", "the path's start": "Ge11 8.56 7.70 14.73; Ge12 11.01 7.68 15.42; Si23 7.79 5.63 13.79; Si24 11.43 5.87 13.81; Si27 7.79 9.74 13.76; Si28 11.44 9.50 13.81; Si145 9.30 9.50 18.63; Si146 8.06 7.69 17.83; H147 7.61 7.94 16.37; H148 8.78 6.40 17.82; H149 6.75 7.53 18.52; H150 9.95 9.04 19.89; H151 10.34 9.92 17.66; H152 8.38 10.63 18.93", "the saddle": "Ge11 8.43 7.70 14.78; Ge12 10.91 7.71 15.20; Si23 7.79 5.61 13.78; Si24 11.44 5.81 13.79; Si27 7.79 9.76 13.76; Si28 11.43 9.57 13.76; Si145 11.15 9.47 18.10; Si146 9.49 7.92 17.58; H147 8.14 7.78 16.41; H148 9.83 6.51 17.90; H149 8.27 8.26 18.39; H150 12.41 8.69 18.24; H151 11.33 10.45 16.99; H152 10.88 10.25 19.34", "the path's end": "Ge11 8.33 7.68 15.03; Ge12 10.84 7.68 15.05; Si23 7.81 5.69 13.80; Si24 11.43 5.78 13.71; Si27 7.81 9.68 13.81; Si28 11.44 9.60 13.75; Si145 14.21 8.14 17.22; Si146 11.96 7.46 17.14; H147 7.84 7.68 16.49; H148 11.87 6.04 17.58; H149 11.33 8.32 18.18; H150 15.10 7.43 16.18; H151 14.34 9.59 16.92; H152 14.86 7.83 18.52"}, "run_times": ["relaxations with the learned potential PET-MAD and D3(BJ) (144 atoms): 112 s on 8 vCPUs (AMD EPYC).", "r²SCAN+rVV10 relaxation in our DFT code, with the learned potential PET-MAD choosing the steps, 6 runs (144 to 152 atoms): 55 to 173 s each on 16 vCPUs (AMD EPYC).", "r²SCAN+rVV10 single point in our DFT code, with a search for lower electronic states, 9 runs (144 to 152 atoms): 121 to 271 s each on 16 vCPUs (AMD EPYC, Intel Xeon).", "search for the step's paths with the learned potential PET-MAD and D3(BJ), 2 runs (152 to 166 atoms): 1,875 to 2,808 s each on 16 vCPUs (AMD EPYC).", "r²SCAN+rVV10 relaxation of a molecule in our DFT code, with the learned potential PET-MAD choosing the steps (8 atoms): 16 s on 8 vCPUs (AMD EPYC).", "r²SCAN+rVV10 single point of a molecule in our DFT code, with a search for lower electronic states (8 atoms): 25 s on 8 vCPUs (AMD EPYC).", "r²SCAN+rVV10 search for saddles and their ends in our DFT code, with the learned potential PET-MAD choosing the steps (152 atoms): 2,567 s on 16 vCPUs (Intel Xeon).", "rev-vdW-DF2 single point of a molecule in our DFT code, with a search for lower electronic states (8 atoms): 11 s on 8 vCPUs (AMD EPYC).", "RPBE single point of a molecule in our DFT code, with a search for lower electronic states (8 atoms): 6 s on 8 vCPUs (AMD EPYC).", "HSE06-D3(BJ) single point of a molecule in our DFT code, with a search for lower electronic states (8 atoms): 13 s on 8 vCPUs (AMD EPYC).", "rev-vdW-DF2 single point in our DFT code, with a search for lower electronic states (144 atoms): 60 s on 16 vCPUs (AMD EPYC).", "RPBE single point in our DFT code, with a search for lower electronic states (144 atoms): 62 s on 16 vCPUs (AMD EPYC).", "HSE06-D3(BJ) single point in our DFT code, with a search for lower electronic states (144 atoms): 25 s on one H200.", "rev-vdW-DF2 single points on 3 structures in our DFT code, with a search for lower electronic states (152 atoms): 347 s on 16 vCPUs (Intel Xeon).", "RPBE single points on 3 structures in our DFT code, with a search for lower electronic states (152 atoms): 408 s on 16 vCPUs (Intel Xeon).", "HSE06-D3(BJ) single points on 3 structures in our DFT code, with a search for lower electronic states (152 atoms): 63 s on one H200.", "r²SCAN+rVV10 force constants by finite differences in our DFT code, 4 runs (144 to 152 atoms): 476 to 1,455 s each on 16 vCPUs (AMD EPYC, Intel Xeon).", "r²SCAN+rVV10 force constants by finite differences in our DFT code (8 atoms): 80 s on 8 vCPUs (AMD EPYC)."]}